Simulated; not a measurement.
{"formula": "RuPt4", "space_group": "R-3m", "property": "relaxed structure and formation energy", "method": {"name": "r²SCAN", "program": "dft", "known_error": "On alloys and other crystals with few anions or none in our tests, it missed measured formation enthalpies by 0.05 eV per atom and volumes by 1.5% on average. Its competing phases and elements may have used any of our builds. Put on one zero, their energies agreed within 0.13 meV per atom in nine of ten, but about one magnetic run in fifty ended in another state."}, "notes": ["A learned potential took the relaxation's first steps, and DFT finished it. No distortion of lower symmetry was looked for, except any that an order of spins or orbitals brings, so the crystal may be unstable against one.", "The values with spin–orbit coupling rest on a further run, with no atom moved. All the others leave it out.", "The hull is built from a list of measured and predicted phases of these elements, in the same method. Most of those were relaxed by a learned potential and then loosely by DFT, which in a few left the potential's cell as it was.", "In our tests the cohesive energies of 22 transition metals missed by 0.4 eV per atom on average, and a compound carries its elements' errors in proportion.", "The states at the Fermi level are averaged over about 0.1 eV.", "A label such as Pt1 counts that element's sites, in the structure's order.", "The formation energy is relative to hcp Ru and fcc Pt.", "Our list of phases has no other structure of this formula, so none was compared."], "structure": {"cell": {"a": 2.762, "c": 33.903}, "sites": [["Ru", "3a", 0, 0, 0], ["Pt", "6c", 0, 0, 0.2011], ["Pt", "6c", 0, 0, 0.397]], "relaxed_in": "r²SCAN", "before_relaxation": {"source": "a calculated one from the Alexandria database", "space_group": "R-3m", "cell": {"a": 2.789, "c": 34.105}, "sites": [["Ru", "3a", 0, 0, 0], ["Pt", "6c", 0, 0, 0.201], ["Pt", "6c", 0, 0, 0.3971]]}}, "values": {"formation_energy_eV_per_atom": 0.005, "energy_above_hull_meV_per_atom": 20, "cohesive_energy_eV_per_atom": 5.8, "band_gap_eV": 0.0, "states_at_fermi_level_per_eV_per_atom": 1.38, "unenhanced_sommerfeld_coefficient_mJ_per_K2_per_mol_of_atoms": 3.25, "density_g_per_cm3": 19.6, "volume_Å3_per_atom": 14.93, "magnetic_order": "none", "formation_energy_with_spin_orbit_eV_per_atom": 0.009, "band_gap_with_spin_orbit_eV": 0.0, "states_at_fermi_level_with_spin_orbit_per_eV_per_atom": 1.34, "dimensions_of_bonding": 3, "is_polar": false, "nearest_neighbours_Å": {"Ru–Pt": 2.68, "Pt–Pt": 2.76}, "neighbours": {"Ru": "6 Pt at 2.68 Å and 6 Ru at 2.76 Å [cuboctahedron]", "Pt1": "12 Pt (6 at 2.76 and 6 at 2.82 Å) [cuboctahedron]", "Pt2": "3 Ru at 2.68 Å and 9 Pt (6 at 2.76 and 3 at 2.82 Å) [cuboctahedron]"}, "lowest_mixture_of_other_formulas": [{"formula": "Pt", "share_of_atoms": 0.6}, {"formula": "RuPt", "space_group": "P4/nmm", "share_of_atoms": 0.4, "formation_energy_eV_per_atom": -0.037, "structure_is_from": "Alexandria"}], "energy_above_that_mixture_meV_per_atom": 20}, "notes_on_the_results": {"notes": ["The relaxed crystal is itself among the listed phases, one built by analogy with a form of OsPt₄.", "No lower state came from starting with parallel or opposed spins."]}, "run_times": {"relaxation_and_ground_state": ["The learned potential PET-MAD, first guess at the structure, which DFT may not use (5 atoms): 14 s on 4 vCPUs (AMD EPYC).", "r²SCAN single point, 13 runs: from 7 s (5 atoms, 675 k-points, light settings) to 30 s (10 atoms, 392 k-points, spin-polarised, light settings) on 4 vCPUs (AMD EPYC), summing to 3.1 min.", "r²SCAN single point, 3 runs (10 atoms, 392 k-points, spin-polarised, light settings): 13 to 18 s each on 16 vCPUs (AMD EPYC), summing to 46 s.", "r²SCAN relaxation (5 atoms, 675 k-points, 4 steps): 15 s on 4 vCPUs (AMD EPYC).", "r²SCAN relaxation (5 atoms, 1,568 k-points, 4 steps): 12 s on 16 vCPUs (AMD EPYC).", "r²SCAN single point with band energies (5 atoms, 675 k-points, bands at 315 k-points): 17 s on 4 vCPUs (AMD EPYC).", "r²SCAN single point with density of states (5 atoms, 289 k-points, 2,312-point k-mesh for the density of states): 13 s on 4 vCPUs (AMD EPYC).", "r²SCAN+SOC single point with density of states (5 atoms, 289 k-points, 2,312-point k-mesh for the density of states): 16 s on 16 vCPUs (AMD EPYC).", "Together these used 36 vCPU-minutes."]}}